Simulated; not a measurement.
{"formula": "MgMnSiO5", "space_group": "P-1", "property": "band gap and magnetic moments under pressure", "method": {"name": "r²SCAN+U (U = 1.7 eV on Mn), from cells of slightly less and more volume with the shape and atoms relaxed, at 0 K", "program": "dft", "known_error": "In our tests of r²SCAN on nine mostly stiff crystals without moments, the gap's dE/d ln V was on average 1.0 eV from the measured one and its dE/dP 7 meV per GPa, though a soft crystal's error per GPa can be many times that, and those tests say nothing of a magnet's slopes."}, "notes": ["The remaining notes are on the crystal's structure and ground state.", "In our tests on oxides, the gap in r²SCAN with a U missed measured ones by 0.5 eV on average, and was about as often too wide as too narrow.", "r²SCAN+U can choose the wrong magnetic order, or give one to a crystal that really has none."], "caution": "Some of these results are doubtful; see the notes after them.", "values": {"gap_slope_with_pressure_meV_per_GPa": null, "gap_slope_with_log_volume_eV": null, "least_direct_gap_slope_with_log_volume_eV": null, "log_moment_slope_with_log_volume": 0.27, "hydrostatic_bulk_modulus_GPa": 109}, "structure": {"cell": {"a": 5.048, "b": 5.312, "c": 6.763, "alpha": 105.61, "beta": 101.21, "gamma": 108.28}, "sites": [["Mg", "2i", 0.3508, 0.7117, 0.2702], ["Mn", "1a", 0, 0, 0], ["Mn", "1b", 0, 0, 0.5], ["Si", "2i", 0.3086, 0.6789, 0.757], ["O", "2i", 0.025, 0.6493, 0.8448], ["O", "2i", 0.1036, 0.9348, 0.2507], ["O", "2i", 0.2979, 0.3715, 0.6154], ["O", "2i", 0.3019, 0.8677, 0.5982], ["O", "2i", 0.4007, 0.2081, 0.0375]], "relaxed_in": "r²SCAN+U (U = 1.7 eV on Mn)", "starting_structure": "a calculated one from the Alexandria database"}, "ground_state": {"method": "r²SCAN+U", "program": "dft", "energy_above_hull_meV_per_atom": 62, "band_gap_eV": 2.0, "magnetic_order": "antiferromagnetic"}, "notes_on_the_results": {"notes": ["With 2% less and more volume (steps of 0.02 in ln V), and the shape and atoms relaxed, in the same magnetic order, the pressure changes by +2.13 and −2.24 GPa, which is a bulk modulus of 109 GPa. Each 1% of volume changes a by 0.47%, b by 0.05% and c by 0.48%, and the angles too.", "The r²SCAN+U gap changes by +68 meV when squeezed and by −53 meV when stretched. Those make no single slope. The squeezed side alone gives a dE/d ln V of −3.40 eV and the stretched side −2.67, and neither counts as a result.", "The least direct gap changes by +82 meV when squeezed and by −65 meV when stretched. Those make no single slope. The squeezed side alone gives a dE/d ln V of −4.12 eV and the stretched side −3.23, and neither counts as a result.", "The integral of the spin density's size, which is 0.40 μB per atom, changes by −0.49% when squeezed and by +0.60% when stretched, so d ln m/d ln V is 0.27."]}, "run_times": {"this_property": ["r²SCAN+U relaxation in a fixed cell, 9 runs (32 atoms, 120 k-points, spin-polarised): from 23 s (1 step) to 73 s (5 steps) on 16 vCPUs (AMD EPYC), summing to 8.5 min.", "r²SCAN+U single point with band energies, 3 runs (32 atoms, 120 k-points, bands at 79 k-points, spin-polarised): 38 to 41 s each on 16 vCPUs (AMD EPYC), summing to 2.0 min.", "Together these used 2.8 vCPU-hours."]}}